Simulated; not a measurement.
{"formula": "Ba4ZrN4", "space_group": "P-1", "property": "band gap under pressure", "method": {"name": "r²SCAN, from cells of slightly less and more volume with the shape and atoms relaxed, at 0 K", "program": "dft", "known_error": "In our tests of r²SCAN on nine mostly stiff crystals without moments, the gap's dE/d ln V was on average 1.0 eV from the measured one and its dE/dP 7 meV per GPa, though a soft crystal's error per GPa can be many times that."}, "notes": ["The remaining notes are on the crystal's structure and ground state.", "The gap in r²SCAN is typically 20 to 30% too narrow, by our tests."], "caution": "Some of these results are doubtful; see the notes after them.", "values": {"gap_slope_with_pressure_meV_per_GPa": null, "gap_slope_with_log_volume_eV": null, "least_direct_gap_slope_with_log_volume_eV": null, "hydrostatic_bulk_modulus_GPa": 54.4}, "structure": {"cell": {"a": 6.857, "b": 6.87, "c": 9.99, "alpha": 71.71, "beta": 78.7, "gamma": 65.79}, "sites": [["Ba", "2i", 0.2152, 0.4766, 0.118], ["Ba", "2i", 0.2367, 0.9204, 0.3378], ["Ba", "2i", 0.2453, 0.2618, 0.5351], ["Ba", "2i", 0.2824, 0.008, 0.9368], ["Zr", "2i", 0.2801, 0.6578, 0.7419], ["N", "2i", 0.0366, 0.8265, 0.8725], ["N", "2i", 0.1114, 0.6786, 0.5785], ["N", "2i", 0.4486, 0.3462, 0.8746], ["N", "2i", 0.487, 0.832, 0.6858]], "relaxed_in": "r²SCAN", "starting_structure": "a calculated one from the Materials Project"}, "ground_state": {"method": "r²SCAN", "program": "dft", "energy_above_hull_meV_per_atom": 20, "band_gap_eV": 1.3, "magnetic_order": "none"}, "notes_on_the_results": {"notes": ["With 2% less and more volume (steps of 0.02 in ln V), and the shape and atoms relaxed, the pressure changes by +1.13 and −1.05 GPa, which is a bulk modulus of 54.4 GPa. Each 1% of volume changes a by 0.34%, b by 0.40% and c by 0.21%, and the angles too.", "The r²SCAN gap changes by +38 meV when squeezed and by −20 meV when stretched. Those make no single slope. The squeezed side alone gives a dE/d ln V of −1.90 eV and the stretched side −0.99, and neither counts as a result.", "The least direct gap changes by +38 meV when squeezed and by −20 meV when stretched. Those make no single slope. The squeezed side alone gives a dE/d ln V of −1.90 eV and the stretched side −0.99, and neither counts as a result."]}, "run_times": {"this_property": ["r²SCAN relaxation in a fixed cell, 11 runs (18 atoms, 120 k-points): from 30 s (3 steps) to 54 s (5 steps) on 16 vCPUs (AMD EPYC), summing to 8.3 min.", "r²SCAN single point with band energies, 3 runs (18 atoms): from 12 s (24 k-points, bands at 76 k-points) to 17 s (36 k-points, bands at 76 k-points) on 16 vCPUs (AMD EPYC), summing to 42 s.", "Together these used 2.4 vCPU-hours."]}}